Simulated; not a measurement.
{"formula": "YH2Cl", "space_group": "R-3m", "property": "one free layer's structure and bands, and the energy to peel it off the crystal", "method": {"name": "r²SCAN+rVV10, with HSE06 for the gap that is marked so", "program": "dft", "known_error": "In our tests its exfoliation energies lay within the wide scatter of measurements for three crystals and 35% under the one measurement for a fourth, the gaps of 11 monolayers were on average a fifth narrower than tunnelling spectra give on a substrate (which itself narrows them), and the ionisation energies of three dichalcogenides were within 0.15 eV of the usual values on a substrate, so that with the narrow gaps their affinities came out 0.4 to 0.6 eV too large, while wide-gap BN's ionisation energy was 1.5 eV too small. Those tests were all without HSE06."}, "notes": ["The layer's values leave out spin–orbit coupling.", "The shortest contact between the crystal's layers is Cl–Cl.", "The layer was relaxed with about 14 Å of vacuum between its images, keeping its symmetry, and wasn't tested for distortions or unstable vibrations. Its cell is converged to about 0.3% by its stress, with any steps made between relaxations in fixed cells.", "The space group and the ground state are the bulk crystal's, as are the sizes of the errors in the later notes, though their warnings about the method hold for the layer too.", "The remaining notes are on the crystal's structure and ground state.", "The gap in r²SCAN+rVV10 is typically 20 to 30% too narrow, by our tests."], "caution": "Some of these results are doubtful; see the notes after them.", "structure": {"free_layer": {"layer_group_in_its_standard_setting": "p-3m1", "cell": {"a": 3.69, "b": 3.69, "gamma": 120.0}, "columns": ["element", "x", "y", "height_Å"], "atoms": [["Y", 0.6667, 0.3333, -1.613], ["Y", 0.3333, 0.6667, 1.613], ["H", 0.0, 0.0, -1.393], ["H", 0.3333, 0.6667, -0.598], ["H", 0.6667, 0.3333, 0.598], ["H", 0.0, 0.0, 1.393], ["Cl", 0.3333, 0.6667, -3.381], ["Cl", 0.6667, 0.3333, 3.381]], "relaxed_in": "r²SCAN+rVV10"}, "bulk_crystal": {"cell": {"a": 3.69, "c": 29.232}, "sites": [["Y", "6c", 0, 0, 0.1115], ["H", "6c", 0, 0, 0.1871], ["H", "6c", 0, 0, 0.4524], ["Cl", "6c", 0, 0, 0.2823]], "relaxed_in": "r²SCAN+rVV10", "starting_structure": "a calculated one, made by putting other elements into a structure from the Materials Project or the Crystallography Open Database and relaxing it with the learned potential PET-OMat"}}, "values": {"exfoliation_energy_meV_per_Å2": 14.0, "exfoliation_energy_meV_per_atom": 21, "layer_band_gap_eV": 2.07, "layer_gap_is_direct": false, "layer_least_direct_gap_eV": 2.2, "layer_valence_top_at": "Γ", "layer_conduction_bottom_at": "a point 0.3 of the way from Γ to K", "layer_band_gap_hse06_eV": 2.52, "layer_ionisation_energy_eV": 5.47, "layer_electron_affinity_eV": 3.4, "layer_magnetic_order": "none", "layer_thickness_between_outermost_nuclei_Å": 6.76, "layer_strain_when_freed_percent": 0.0, "layer_spacing_in_the_crystal_Å": 9.74, "shortest_contact_between_layers_Å": 3.67}, "ground_state": {"method": "r²SCAN+rVV10", "program": "dft", "energy_above_hull_meV_per_atom": 0, "magnetic_order": "none"}, "notes_on_the_results": {"notes": ["Where the edges lie is less sure than the gap, since other valleys may come close.", "In HSE06, by the DFT code, at the same positions and without spin–orbit coupling, the layer's gap is 2.52 eV, indirect by 0.15 eV. The crystal's gap in HSE06 is 2.46 eV."]}, "run_times": {"this_property": ["r²SCAN+rVV10 single point, 6 runs (8 atoms): from 4 s (108 k-points) to 6 s (36 k-points, cell with vacuum) on 4 vCPUs (AMD EPYC), summing to 31 s.", "r²SCAN+rVV10 relaxation in a fixed cell, 2 runs (8 atoms): 6 s (108 k-points, 2 steps) and 9 s (36 k-points, cell with vacuum, 3 steps) on 4 vCPUs (AMD EPYC).", "r²SCAN+rVV10 single point with band energies, 2 runs (8 atoms, 36 k-points, cell with vacuum): 6 s (bands at 16 k-points) and 10 s (bands at 43 k-points) on 4 vCPUs (AMD EPYC).", "HSE06 single point with band energies, 3 runs (8 atoms): from 9 s (100 k-points, bands at 1 k-point) to 14 s (36 k-points, bands at 3 k-points, cell with vacuum) on 16 vCPUs (AMD EPYC), summing to 35 s.", "Together these used 13 vCPU-minutes."]}}